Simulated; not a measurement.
{"formula": "KHfON", "space_group": "Pca2_1", "property": "relaxed structure and formation energy", "method": {"name": "r²SCAN", "program": "dft", "known_error": "On compounds other than oxides and halides in our tests, it missed measured formation enthalpies by 0.06 eV per atom and volumes by 1.6% on average. Its competing phases and elements may have used any of our builds. Put on one zero, their energies agreed within 0.13 meV per atom in nine of ten, but about one magnetic run in fifty ended in another state."}, "notes": ["A learned potential took the relaxation's first steps, and DFT finished it. No distortion of lower symmetry was looked for, except any that an order of spins or orbitals brings, so the crystal may be unstable against one.", "The values with spin–orbit coupling rest on a further run, with no atom moved. All the others leave it out.", "The hull is built from a list of measured and predicted phases of these elements, in the same method. Most of those were relaxed by a learned potential and then loosely by DFT, which in a few left the potential's cell as it was.", "In our tests the cohesive energies of 22 transition metals missed by 0.4 eV per atom on average, and a compound carries its elements' errors in proportion.", "The formation energy is relative to bcc K, hcp Hf, O₂ molecules and N₂ molecules.", "Our list of phases has no other structure of this formula, so none was compared.", "The gap in r²SCAN is typically 20 to 30% too narrow, by our tests."], "values": {"formation_energy_eV_per_atom": -2.092, "energy_above_hull_meV_per_atom": 74, "cohesive_energy_eV_per_atom": 5.8, "band_gap_eV": 3.56, "gap_is_direct": true, "least_direct_gap_eV": 3.56, "density_g_per_cm3": 5.49, "volume_Å3_per_atom": 18.73, "magnetic_order": "none", "formation_energy_with_spin_orbit_eV_per_atom": -2.092, "band_gap_with_spin_orbit_eV": 3.56, "least_direct_gap_with_spin_orbit_eV": 3.56, "dimensions_of_bonding": 3, "is_polar": true, "nearest_neighbours_Å": {"Hf–O": 1.91, "Hf–N": 2.06, "K–O": 2.65}, "neighbours": {"K": "4 O at 2.65 to 2.96 Å and 1 N at 2.91 Å", "Hf": "1 O at 1.91 Å and 3 N (1 at 2.06 and 2 at 2.07 Å) [HfON₃ tetrahedron, angles 105 to 113°]", "O": "1 Hf at 1.91 Å and 4 K at 2.65 to 2.96 Å", "N": "3 Hf (1 at 2.06 and 2 at 2.07 Å) and 1 K at 2.91 Å"}, "shortest_distances_of_other_pairs_Å": {"Hf–Hf": 3.47, "K–K": 3.6, "K–Hf": 3.61}, "lowest_mixture_of_other_formulas": [{"formula": "KHf2N3", "space_group": "P-3m1", "share_of_atoms": 0.5, "formation_energy_eV_per_atom": -1.611, "structure_is_from": "our own calculations"}, {"formula": "K2HfO3", "space_group": "P6_3/mcm", "share_of_atoms": 0.5, "formation_energy_eV_per_atom": -2.722, "structure_is_from": "the Materials Project"}], "energy_above_that_mixture_meV_per_atom": 74}, "structure": {"cell": {"a": 6.402, "b": 8.356, "c": 5.603}, "sites": [["K", "4a", 0.0733, 0.1286, 0], ["Hf", "4a", 0.087, 0.6032, 0.0301], ["O", "4a", 0.0067, 0.1826, 0.4839], ["N", "4a", 0.1188, 0.5638, 0.391]], "relaxed_in": "r²SCAN", "before_relaxation": {"source": "a calculated one from the Open Quantum Materials Database", "space_group": "Pca2_1", "cell": {"a": 6.395, "b": 8.312, "c": 5.607}, "sites": [["K", "4a", 0.0736, 0.1291, 0], ["Hf", "4a", 0.0866, 0.6042, 0.0282], ["O", "4a", 0.0068, 0.1798, 0.4814], ["N", "4a", 0.1184, 0.565, 0.3895]]}}, "notes_on_the_results": {"notes": ["Through its 1 O and 3 N, Hf shares corners with 6 Hf (Hf–N–Hf 114 to 123°). That count leaves out K.", "No moments survive from a start with parallel spins.", "The band gap is direct, at Γ."]}, "run_times": {"relaxation_and_ground_state": ["The learned potential PET-MAD, first guess at the structure, which DFT may not use (16 atoms): 10 s on 4 vCPUs (Intel Xeon).", "r²SCAN single point, 3 runs (16 atoms): from 17 s (24 k-points) to 41 s (144 k-points) on 4 vCPUs (Intel Xeon), summing to 93 s.", "r²SCAN relaxation (16 atoms, 36 k-points, 5 steps): 33 s on 4 vCPUs (Intel Xeon).", "r²SCAN single point with band energies (16 atoms, 36 k-points, bands at 72 k-points): 22 s on 16 vCPUs (Intel Xeon).", "r²SCAN single point with band energies (16 atoms, 36 k-points, bands at 4 k-points): 20 s on 4 vCPUs (Intel Xeon).", "r²SCAN+SOC single point with band energies (16 atoms, 24 k-points, bands at 15 k-points): 23 s on 16 vCPUs (Intel Xeon).", "Together these used 22 vCPU-minutes."]}}